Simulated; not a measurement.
{"material": "amorphous SiO₂/largely crystalline HfO₂ with an oxide layer of 75% Lu and 25% Ba", "family": "dipole layers between amorphous silica and largely crystalline hafnia", "design": {"dopant": "Lu", "codopant": "Ba", "share": 25}, "added_cations_1e14_per_cm2": {"Ba": 1.81, "Lu": 5.44}, "method": "Learned potentials made this structure. NEP89 quenched the two films, and PET-MAD relaxed them, and then, with every mass set to 25 u, melted the middle of the stack at 5000 K, held it at 3200 K for 4.5 ps, cooled it to 1400 K in 9 ps and then to 100 K, and relaxed it. r²SCAN at 500 eV (PAW, Γ point, dipole correction) then relaxed it for up to 12 steps, towards 0.12 eV/Å. Atoms tagged 0 stayed where the potentials put them, and those tagged 2 moved as one body. The undoped stacks' and crystalline oxides' values were calculated beforehand in the DFT code, with the same PAW files. A threshold shift is the vacuum step of a blank, which is the same stack with a layer of HfO₂, less this stack's.", "check_against_measurements": "This method missed its check: for six elements, differences between mean shifts were 0.32 V off, where 0.25 was allowed and predicting no change gives 0.44. That supports a large change's direction, and not its size. The other quantities are unchecked. No measured shift was compared for Ba. No measured shift was compared for Lu.", "limits": "There is no silicon channel, gate metal or fixed charge, and the layer was put at the interface by hand. The potentials have no explicit long-range electrostatics. PET-MAD's energies favour large dipoles more than r²SCAN's do, so it probably exaggerates differences between layers. The slab's free faces can set its gap. The melt's height is fixed by an assumed volume for each oxide, which the added thickness mostly repeats.", "note": "This is one small glass. Its step scatters from glass to glass by 0.6 to 1.2 V, depending on the layer, so only the mean of many is a prediction. A state's shares are as the DFT code divides it among the atoms, and another division would give other shares.", "zero_of_the_shifts": "The blank only adds HfO₂ to HfO₂, which should shift nothing, yet its vacuum step lies 0.26 ± 0.05 V from that of the stack with no layer, for an unknown cause. So the zero of these shifts is unsure by about that much, and those from the blank were mostly more negative than the measured ones.", "threshold_shift_of_all_cells_V": {"mean": -0.548, "standard_error": 0.073, "cells": 128, "mean_from_the_stack_with_no_layer": -0.284}, "r2SCAN": {"vacuum_step_hafnia_less_silica_eV": -1.382, "slab_gap_eV": 3.581, "highest_filled_state_shares": {"O": 0.94, "Si": 0.03, "Hf": 0.0, "Lu": 0.0, "Ba": 0.02}, "lowest_empty_state_shares": {"O": 0.41, "Si": 0.0, "Hf": 0.59, "Lu": 0.0, "Ba": 0.0}, "threshold_shift_V": -0.111, "largest_force_left_eV_per_angstrom": 0.362, "dopants": {"Ba": {"effective_coordination_number": 4.05, "oxygen_bond_angstrom": 2.67, "share_of_its_oxygens_on_Si": 0.7, "share_of_its_oxygens_on_Hf": 0.3}, "Lu": {"effective_coordination_number": 4.59, "oxygen_bond_angstrom": 2.174, "share_of_its_oxygens_on_Si": 0.52, "share_of_its_oxygens_on_Hf": 0.59}}, "Si_O_Si_bridges": 40, "oxygens_on_one_Si": 16, "O_O_bonds": 0}, "HSE06_on_that_structure": {"vacuum_step_hafnia_less_silica_eV": -1.537, "slab_gap_eV": 4.623}, "structure_from_the_learned_potentials": {"cell_angstrom": [10.5, 10.5, 29.0], "elements": "O Si Si O O Si Si O O Si O O Si O O O O O Si O O O O O O O O O Si O O Si O O O Si Si O O O Si O O O Si O O Si O O Si Si Si O Si O O O O Si O O Si Si Si O Si Si O O O O Hf Hf O Hf Hf O O O Hf Hf O O O O O O O O O O Hf O O O Hf Hf Hf O O O O O O Hf O Hf O O O O O O O O O Hf Hf Hf O O O Hf O O O Hf O O Hf Hf Hf O O Hf O O Hf O O Hf O Hf O O Lu Ba Lu Ba O O O O Lu O Lu Lu O O Lu O O", "tags": "1000101111101001001100001010101011101111000010000101110001101010001001101211121122121222121222211212211122211212112222212111111212112122221111221111111111111111111", "positions_angstrom": [[10.071, 0.137, 9.739], [2.773, 7.508, 6.007], [5.548, 6.995, 6.811], [3.584, 1.217, 7.752], [2.81, 8.772, 11.571], [3.217, 6.475, 8.518], [8.823, 4.143, 9.605], [2.513, 3.165, 14.668], [2.739, 4.805, 12.301], [4.29, 8.492, 12.135], [8.418, 2.605, 9.066], [2.497, 7.604, 7.607], [2.573, 4.642, 13.947], [8.548, 8.969, 5.849], [0.393, 4.509, 6.586], [4.397, 6.026, 17.398], [6.854, 7.806, 7.323], [10.115, 5.268, 8.949], [3.678, 5.678, 11.289], [5.272, 8.918, 10.918], [9.142, 8.653, 8.42], [6.147, 5.694, 6.05], [2.276, 0.732, 5.62], [8.913, 0.657, 7.386], [1.113, 5.376, 14.329], [10.33, 0.14, 5.242], [0.758, 10.086, 11.98], [8.212, 4.478, 7.293], [9.854, 0.063, 11.353], [4.796, 1.503, 5.47], [9.414, 4.015, 11.092], [2.027, 4.667, 6.54], [2.898, 6.545, 10.121], [10.094, 3.399, 13.504], [4.665, 4.92, 10.243], [0.05, 9.358, 8.84], [5.89, 4.161, 9.541], [4.544, 9.253, 13.495], [9.533, 1.506, 11.886], [5.711, 7.428, 15.516], [6.69, 4.342, 6.75], [7.545, 0.778, 5.126], [4.416, 7.71, 5.855], [2.776, 3.269, 6.13], [9.121, 2.974, 12.288], [5.593, 3.934, 7.893], [2.401, 5.958, 5.572], [9.656, 5.201, 7.401], [9.346, 6.672, 6.79], [5.32, 1.597, 12.751], [8.824, 0.057, 5.854], [10.141, 4.699, 14.47], [1.217, 8.573, 11.505], [0.82, 8.418, 9.899], [1.202, 10.078, 5.947], [2.55, 5.073, 8.028], [4.798, 6.534, 8.172], [7.349, 4.921, 9.702], [4.377, 6.816, 12.277], [6.364, 1.635, 5.883], [5.967, 2.82, 10.501], [6.475, 1.238, 7.465], [6.026, 2.924, 12.211], [3.366, 1.736, 6.237], [7.773, 1.135, 8.449], [0.888, 9.844, 7.538], [4.434, 7.496, 16.598], [8.456, 7.984, 7.115], [6.737, 3.186, 5.638], [3.788, 5.33, 14.764], [7.267, 0.104, 9.581], [1.851, 8.677, 5.354], [4.272, 3.997, 16.451], [4.682, 2.284, 23.448], [5.176, 8.486, 17.69], [8.575, 2.952, 19.818], [1.37, 7.572, 19.894], [2.931, 1.136, 23.872], [4.879, 2.074, 16.157], [10.372, 2.399, 19.155], [2.929, 10.202, 22.345], [6.435, 10.2, 22.343], [10.004, 4.068, 15.978], [4.682, 3.537, 21.866], [6.843, 7.63, 19.567], [6.434, 8.828, 23.813], [9.932, 8.827, 23.824], [8.193, 8.789, 21.862], [8.737, 8.46, 15.221], [2.93, 6.389, 23.874], [6.415, 10.033, 20.332], [4.682, 0.813, 22.057], [9.93, 4.947, 22.349], [8.182, 6.065, 22.054], [6.433, 1.136, 23.871], [2.403, 2.197, 19.665], [8.224, 9.21, 19.748], [4.682, 7.535, 23.445], [4.627, 5.669, 19.415], [1.174, 8.789, 21.862], [8.184, 3.539, 21.865], [9.889, 10.37, 20.207], [6.391, 10.284, 15.761], [3.054, 8.001, 16.065], [1.181, 0.816, 22.056], [2.929, 4.948, 22.352], [4.681, 6.062, 22.059], [1.321, 3.989, 19.373], [6.438, 5.134, 20.234], [6.434, 3.577, 23.819], [1.174, 0.831, 17.28], [8.184, 0.816, 22.053], [2.201, 3.805, 17.453], [1.206, 8.984, 18.641], [1.181, 3.538, 21.869], [2.928, 8.828, 23.813], [6.432, 6.387, 23.872], [8.184, 2.283, 23.447], [6.432, 4.949, 22.348], [7.946, 4.431, 16.447], [4.683, 8.788, 21.862], [4.826, 0.538, 18.521], [4.781, 3.801, 18.445], [7.244, 8.474, 16.469], [7.796, 9.885, 17.887], [9.557, 7.59, 19.74], [1.131, 6.001, 18.767], [8.184, 7.535, 23.444], [6.142, 4.642, 15.656], [9.928, 3.575, 23.823], [6.476, 1.127, 17.35], [1.191, 0.547, 19.2], [1.178, 7.536, 23.446], [3.02, 4.804, 20.265], [9.929, 6.383, 23.874], [9.932, 10.197, 22.347], [9.932, 1.132, 23.874], [1.18, 6.064, 22.058], [4.697, 9.228, 19.551], [6.965, 1.97, 19.273], [7.202, 7.238, 12.357], [8.17, 6.156, 19.35], [2.932, 3.578, 23.824], [1.181, 2.282, 23.451], [0.457, 7.517, 12.416], [8.165, 4.288, 18.413], [9.005, 7.696, 13.28], [0.704, 7.647, 16.466], [4.513, 2.178, 19.846], [4.434, 0.656, 9.817], [8.854, 5.658, 14.373], [5.425, 4.318, 12.668], [7.694, 2.484, 16.559], [2.972, 10.159, 20.235], [5.866, 5.994, 13.831], [3.502, 7.433, 19.739], [7.264, 8.626, 10.591], [1.119, 2.576, 16.231], [7.584, 2.97, 12.711], [8.01, 6.562, 17.307], [4.922, 0.543, 14.5], [9.795, 4.746, 20.266], [8.75, 9.454, 11.809]]}, "structure_after_r2SCAN": {"cell_angstrom": [10.5, 10.5, 29.0], "elements": "O Si Si O O Si Si O O Si O O Si O O O O O Si O O O O O O O O O Si O O Si O O O Si Si O O O Si O O O Si O O Si O O Si Si Si O Si O O O O Si O O Si Si Si O Si Si O O O O Hf Hf O Hf Hf O O O Hf Hf O O O O O O O O O O Hf O O O Hf Hf Hf O O O O O O Hf O Hf O O O O O O O O O Hf Hf Hf O O O Hf O O O Hf O O Hf Hf Hf O O Hf O O Hf O O Hf O Hf O O Lu Ba Lu Ba O O O O Lu O Lu Lu O O Lu O O", "tags": "1000101111101001001100001010101011101111000010000101110001101010001001101211121122121222121222211212211122211212112222212111111212112122221111221111111111111111111", "positions_angstrom": [[10.147, 0.172, 9.699], [2.773, 7.508, 6.007], [5.548, 6.995, 6.811], [3.584, 1.217, 7.752], [3.063, 8.892, 11.349], [3.217, 6.475, 8.518], [8.846, 4.138, 9.611], [2.681, 3.303, 14.482], [2.947, 4.781, 12.171], [4.566, 8.511, 11.815], [8.448, 2.604, 9.057], [2.497, 7.604, 7.607], [2.816, 4.751, 13.801], [8.548, 8.969, 5.849], [0.393, 4.509, 6.586], [4.742, 6.599, 17.016], [6.854, 7.806, 7.323], [10.115, 5.268, 8.949], [3.79, 5.718, 11.185], [5.446, 8.77, 10.5], [9.142, 8.653, 8.42], [6.147, 5.694, 6.05], [2.276, 0.732, 5.62], [8.913, 0.657, 7.386], [1.401, 5.586, 14.08], [10.33, 0.14, 5.242], [1.021, 10.156, 11.848], [8.212, 4.478, 7.293], [10.08, 0.157, 11.326], [4.796, 1.503, 5.47], [9.419, 4.06, 11.105], [2.027, 4.667, 6.54], [2.912, 6.575, 10.106], [10.21, 3.538, 13.501], [4.716, 4.918, 10.161], [0.05, 9.358, 8.84], [5.949, 4.134, 9.53], [5.022, 9.32, 13.08], [9.922, 1.616, 11.881], [6.364, 7.79, 15.218], [6.69, 4.342, 6.75], [7.545, 0.778, 5.126], [4.416, 7.71, 5.855], [2.776, 3.269, 6.13], [9.265, 2.995, 12.308], [5.593, 3.934, 7.893], [2.401, 5.958, 5.572], [9.656, 5.201, 7.401], [9.346, 6.672, 6.79], [5.301, 1.681, 12.774], [8.824, 0.057, 5.854], [10.453, 4.908, 14.327], [1.472, 8.65, 11.376], [0.885, 8.424, 9.846], [1.202, 10.078, 5.947], [2.55, 5.073, 8.028], [4.798, 6.534, 8.172], [7.382, 4.927, 9.68], [4.548, 6.864, 12.105], [6.364, 1.635, 5.883], [6.039, 2.806, 10.496], [6.475, 1.238, 7.465], [6.164, 2.902, 12.218], [3.366, 1.736, 6.237], [7.773, 1.135, 8.449], [0.888, 9.844, 7.538], [5.117, 8.034, 16.283], [8.456, 7.984, 7.115], [6.737, 3.186, 5.638], [4.043, 5.508, 14.55], [7.313, 0.154, 9.61], [1.851, 8.677, 5.354], [4.747, 4.268, 16.187], [5.409, 2.815, 23.089], [5.924, 8.84, 17.463], [9.292, 3.35, 19.446], [2.035, 8.008, 19.564], [3.658, 1.667, 23.513], [5.372, 2.375, 15.907], [11.084, 2.923, 18.563], [3.656, 10.733, 21.986], [7.161, 10.731, 21.984], [10.43, 4.49, 15.899], [5.408, 4.068, 21.507], [7.598, 8.168, 19.296], [7.161, 9.358, 23.454], [10.659, 9.358, 23.465], [8.919, 9.32, 21.502], [9.414, 8.744, 14.992], [3.656, 6.92, 23.514], [7.16, 10.562, 19.987], [5.409, 1.344, 21.698], [10.656, 5.478, 21.99], [8.908, 6.596, 21.694], [7.159, 1.666, 23.512], [3.102, 2.683, 19.333], [8.951, 9.71, 19.389], [5.408, 8.066, 23.086], [5.257, 6.212, 19.013], [1.9, 9.32, 21.502], [8.911, 4.07, 21.505], [10.603, 10.94, 19.837], [6.888, 10.577, 15.47], [3.979, 8.972, 15.639], [1.907, 1.347, 21.697], [3.655, 5.479, 21.992], [5.407, 6.593, 21.699], [2.004, 4.488, 19.044], [7.065, 5.709, 19.885], [7.16, 4.108, 23.46], [1.964, 1.126, 16.965], [8.91, 1.347, 21.694], [2.792, 4.214, 17.139], [1.922, 9.411, 18.312], [1.907, 4.069, 21.51], [3.654, 9.359, 23.454], [7.158, 6.918, 23.513], [8.91, 2.814, 23.088], [7.158, 5.48, 21.989], [8.365, 4.908, 16.226], [5.409, 9.318, 21.502], [5.511, 0.975, 18.228], [5.432, 4.322, 18.108], [7.901, 8.857, 16.203], [8.486, 10.332, 17.511], [10.27, 8.073, 19.41], [1.849, 6.489, 18.371], [8.91, 8.066, 23.085], [6.536, 5.04, 15.456], [10.654, 4.106, 23.464], [7.07, 1.522, 16.951], [1.956, 0.969, 18.879], [1.905, 8.067, 23.087], [3.711, 5.329, 19.912], [10.655, 6.914, 23.514], [10.658, 10.728, 21.988], [10.658, 1.663, 23.515], [1.906, 6.594, 21.698], [5.436, 9.701, 19.27], [7.669, 2.429, 18.912], [7.488, 7.347, 12.213], [8.844, 6.624, 19.082], [3.658, 4.109, 23.465], [1.907, 2.813, 23.092], [0.816, 7.604, 12.365], [8.77, 4.735, 18.181], [9.352, 7.82, 13.13], [1.587, 8.102, 16.058], [5.226, 2.676, 19.516], [4.46, 0.7, 9.844], [9.143, 5.86, 14.233], [5.797, 4.403, 12.59], [8.205, 2.937, 16.222], [3.697, 10.658, 19.9], [6.175, 6.2, 13.588], [4.178, 7.947, 19.448], [7.494, 8.679, 10.48], [1.472, 2.92, 16.192], [7.735, 2.718, 12.668], [8.516, 6.972, 17.065], [5.072, 0.416, 14.497], [10.546, 5.205, 19.91], [8.973, 9.564, 11.78]]}, "run_times": ["melt and quench of 2 cells with the learned potential PET-MAD, 64 runs (163 atoms): 1,997 to 6,034 s each on 4 vCPUs (AMD EPYC, Intel Xeon).", "r²SCAN relaxation, 128 runs (163 atoms): 150 to 2,032 s each on 16 vCPUs (AMD EPYC, Intel Xeon).", "HSE06 single point, 4 runs (163 atoms): 460 to 1,134 s each on 16 vCPUs (AMD EPYC, Intel Xeon)."]}